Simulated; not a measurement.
{"material": "amorphous In₇₁W₁₆Mg₁₃ oxide", "nominal_atomic_percent": {"In": 26.54, "Mg": 4.86, "O": 62.62, "W": 5.98}, "how_its_cells_were_made": "The learned potential PET-MAD-S 1.6 cooled 6 melts of about 100 atoms (starting temperature 3000 to 3500 K) at 67 to 230 K/ps, with its pressure corrected to DFT's, to 45% of their starting temperature, and then to 300 K in a few ps. VASP, in r²SCAN+rVV10 without spin, then relaxed each glass's atoms and volume at 0 K. Springs kept the hot anions from pairing. So fast a quench leaves more disorder than a real glass has, and the composition may really crystallise or unmix.", "cell": "Number 6 of 6. One cell's values scatter about the glass's.", "atoms_in_the_cell": {"In": 26, "Mg": 5, "O": 62, "W": 6}, "structure": {"method": "A learned potential's quench, last relaxed in r²SCAN+rVV10 by our DFT code.", "cubic_cell_side_angstrom": 10.859, "positions_angstrom": {"In": [[1.79, 3.62, 8.52], [7.2, 7.56, 4.64], [10.71, 2.56, 3.94], [9.77, 6.12, 9.04], [8.35, 4.2, 6.63], [1.04, 3.09, 0.7], [8.57, 2.93, 1.6], [7.74, 1.32, 5.48], [6.9, 9.76, 10.69], [1.48, 10.23, 1.51], [8.29, 9.67, 7.6], [5.69, 10.1, 2.88], [2.94, 5.12, 3.71], [2.29, 1.13, 6.55], [1.05, 6.78, 1.63], [1.69, 9.55, 8.53], [10.79, 9.62, 5.33], [3.32, 8.45, 4.34], [6.69, 1.54, 8.92], [5.0, 9.93, 7.28], [4.0, 8.59, 10.41], [6.29, 4.45, 4.03], [6.73, 4.41, 10.06], [4.88, 4.0, 6.9], [6.7, 7.09, 8.13], [1.88, 6.47, 9.44]], "Mg": [[3.61, 6.93, 6.99], [5.9, 1.82, 1.18], [10.1, 8.73, 10.27], [5.66, 7.11, 1.84], [3.56, 0.97, 9.93]], "O": [[7.19, 6.16, 2.81], [10.68, 10.43, 9.11], [5.45, 0.59, 10.33], [3.19, 3.03, 3.52], [7.16, 0.07, 1.58], [7.89, 5.28, 8.53], [4.53, 5.52, 2.32], [2.15, 2.27, 10.08], [10.37, 7.55, 5.57], [2.72, 10.08, 3.21], [10.57, 9.96, 3.32], [3.24, 4.81, 9.74], [3.03, 3.0, 7.0], [10.19, 5.29, 7.07], [10.16, 2.06, 10.46], [3.12, 8.0, 8.6], [4.35, 8.5, 6.08], [3.41, 0.17, 8.09], [1.88, 5.57, 7.41], [5.08, 5.93, 7.74], [0.38, 7.75, 8.78], [9.2, 2.84, 5.27], [5.78, 8.87, 9.06], [7.57, 7.78, 0.67], [8.29, 8.57, 3.09], [4.55, 3.29, 0.66], [8.25, 4.95, 0.75], [7.44, 5.65, 5.41], [5.64, 3.27, 8.69], [2.62, 10.18, 10.52], [0.49, 4.77, 9.78], [10.49, 3.56, 2.14], [0.45, 1.9, 7.85], [3.86, 0.74, 5.05], [5.26, 8.93, 1.09], [9.94, 6.8, 0.17], [7.39, 10.68, 4.09], [8.53, 8.06, 8.92], [9.33, 9.94, 0.92], [1.35, 1.39, 4.66], [2.32, 7.04, 3.22], [2.96, 6.91, 0.38], [6.8, 2.99, 2.7], [5.48, 5.91, 0.01], [2.07, 7.29, 5.76], [4.51, 5.06, 5.08], [6.57, 3.1, 5.86], [1.51, 10.02, 6.49], [4.57, 0.96, 2.43], [7.33, 2.56, 10.81], [0.9, 4.93, 4.72], [8.27, 0.1, 9.33], [5.4, 8.18, 3.61], [1.71, 1.36, 2.03], [10.04, 6.52, 2.66], [0.73, 8.58, 0.74], [8.63, 2.33, 8.05], [6.63, 0.34, 7.12], [9.39, 10.83, 6.31], [7.1, 8.39, 6.51], [2.16, 4.76, 1.5], [9.28, 1.27, 2.85]], "W": [[3.94, 4.94, 0.58], [0.64, 6.16, 6.01], [8.85, 10.3, 2.6], [8.6, 6.57, 1.57], [3.08, 1.26, 3.49], [9.95, 1.29, 8.89]]}}, "density": {"method": "The volume that VASP's r²SCAN+rVV10 gave after the learned potential's quench.", "known_error": "It was 4% from the measured density (root mean square) in 45 oxide glasses and dense films.", "g_per_cm3": 6.75}, "thermal_conductivity": {"method": "Calculated by the harmonic theory of Allen and Feldman, in r²SCAN+rVV10 without spin, by our plane-wave PAW DFT code. That relaxed the cell's atoms again at its volume, to 0.003 eV/Å, and found its force constants by perturbation theory, at 500 eV and Γ. They were interpolated to 4×4×4 wavevectors, with the long-ranged forces of the Born charges. A mode's diffusivity sums its couplings to the others by the heat flux, and we gave that sum's delta function a Gaussian's standard deviation of 1.1 meV, which is four spacings of the lower half of the modes. The modes have Bose–Einstein statistics, and the structure is frozen at every temperature. Anharmonicity, the long free paths of sound waves, any electrons' heat and a film's interfaces are left out.", "known_error": "It usually reads low, and it failed its check on films. For about 55 bulk oxide glasses at room temperature, it gave a median 0.8 of the measured value, and 0.65 to 1.1 for eight in ten. About a quarter of those were measured as diffusivities, which we multiplied by our own heat capacities. For 19 oxide and nitride films the median was 0.8 too, but that range was 0.5 to 1.6, and it predicted the changes between one laboratory's films no better than assuming none. In–Zn and In–Ga–Zn oxides read 0.45 to 0.75, and no oxide of Hf or Zr could be checked. Other temperatures are nearly unchecked, and the cold values can be much lower still, as Si₃N₄'s was at 100 K.", "at_300_k_w_per_m_k": 0.723, "along_x_y_and_z_at_300_k_w_per_m_k": [0.734, 0.74, 0.694], "by_temperature_w_per_m_k": {"100 K": 0.408, "150 K": 0.531, "200 K": 0.618, "250 K": 0.679, "300 K": 0.723, "400 K": 0.776, "500 K": 0.806, "600 K": 0.824}}, "dielectric_response": {"method": "Perturbation theory in r²SCAN+rVV10 by our DFT code, on a shifted 2×2×2 mesh, with the ions' part from the harmonic modes at Γ. One soft mode can dominate that part in a cell.", "known_error": "These weren't themselves checked against measurements. In 356 oxide cells both constants were a median 2% above those of a method in VASP, whose static constant erred by about 25% against measured oxides. That one was 1.6 to 1.8 times too high for five of nine films with much La or Zr, and only 0.4 to 0.6 of the four highest measured constants, those of Nb₂O₅, SrTa₂O₆, LaLuO₃ and a bismuth borate.", "electronic_dielectric_constant": 4.35, "static_dielectric_constant": 18.2, "mean_born_charges_e": {"In": 3.36, "Mg": 2.2, "O": -2.17, "W": 6.0}}, "notes_on_the_results": {"remarks": ["2 of the 6 melts showed Bragg peaks at first, and ended amorphous only when cooled again, faster."]}, "run_times": ["r²SCAN+rVV10 relaxation, perturbation theory with a field and Allen–Feldman sums in our DFT code (99 atoms): 569 s on 16 vCPUs (AMD EPYC)."]}